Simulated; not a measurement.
{"formula": "Cs2Li2TiO4", "space_group": "P-1", "property": "large polarons", "method": {"name": "r²SCAN, by Fröhlich's model and Feynman's solution of it, from the band masses, the Born charges and the vibrations at Γ", "program": "dft", "known_error": "In our tests on six simple semiconductors and halides, the electrons' coupling lay within 20% of the value that follows from measurements in five (listed by Devreese, arXiv:cond-mat/0004497) and was half of it in CuCl (whose measured phonon we took from memory), and holes, edges of d or f bands and compounds of Pb, Bi or Po weren't tested."}, "notes": ["Masses are in electron masses, at the polar phonons' energy from each band edge, and α is the Fröhlich coupling. The model leaves out short-range forces, which can trap a carrier whatever its α.", "Here k is in the reciprocal vectors of the cell that is given.", "The remaining notes are on the crystal's structure and ground state.", "In a wide-gap oxide of Ti, V, Nb, Ta, Mo or W, the gap in r²SCAN is typically 0 to 15% below the measured edge of absorption, by our tests."], "caution": "Some of these results are doubtful; see the notes after them.", "structure": {"cell": {"a": 5.795, "b": 5.903, "c": 9.387, "alpha": 83.46, "beta": 74.31, "gamma": 86.66}, "sites": [["Cs", "2i", 0.0308, 0.1474, 0.2831], ["Cs", "2i", 0.2831, 0.7262, 0.0147], ["Li", "2i", 0.1932, 0.5846, 0.4248], ["Li", "2i", 0.4299, 0.1793, 0.4402], ["Ti", "2i", 0.36, 0.3189, 0.7099], ["O", "2i", 0.13, 0.3619, 0.6047], ["O", "2i", 0.2389, 0.2047, 0.8987], ["O", "2i", 0.4038, 0.8626, 0.4021], ["O", "2i", 0.4767, 0.4265, 0.291]], "relaxed_in": "r²SCAN", "starting_structure": "a calculated one from the Materials Project"}, "values": {"electron_frohlich_coupling": 3.7, "electron_polaron_binding_meV": 144, "electron_polaron_mass_m_e": 1.6, "hole_frohlich_coupling": 11.3, "hole_polaron_binding_meV": null, "hole_polaron_mass_m_e": null, "mean_longitudinal_polar_phonon_meV": 37}, "ground_state": {"method": "r²SCAN", "program": "dft", "energy_above_hull_meV_per_atom": 0, "magnetic_order": "none"}, "notes_on_the_results": {"notes": ["ε∞ is 3.13 and ε₀ is 9.71, and 1/ε∞ − 1/ε₀, as a mean over directions, is 0.215. The longitudinal polar modes that screen most lie between 15 and 97 meV. One mean stands for them only roughly.", "Electrons, at Γ: the conductivity mass is 0.66, and α uses ⟨√m⟩² = 0.68. Summed over the polar modes, α is 3.70, and with a mean phonon of 37 meV the length √(ħ/2mω) is 12.4 Å. The polaron is bound by 144 meV, and its mass is 1.6.", "Holes, at a point near k = (−0.05, 0.24, 0.49): the conductivity mass is 5.2, and α uses ⟨√m⟩² = 6.4. Summed over the polar modes, α is 11.32, and with a mean phonon of 37 meV the length √(ħ/2mω) is 4.0 Å. The polaron is bound by 612 meV, and its mass is 3500. With the band's anisotropy, the coupling is taken to add to the polaron's mass as α = 14.45 would in a round band. By direction and band, the masses run from about 3.0 to 33 or more, so one mass stands for them only roughly. The polaron's binding and mass count as no value, since so strongly coupled a carrier may well trap itself and hop, which a large polaron's model doesn't describe."]}, "run_times": {"this_property": ["r²SCAN DFPT Γ-point phonons, permittivity and Born charges with their ground state (18 atoms, 36 k-points, further k-points of its own for the field's response): 99 s on 4 vCPUs (AMD EPYC 9R45).", "r²SCAN single point with band energies, 2 runs (18 atoms, 36 k-points): 13 s (bands at 189 k-points) and 22 s (bands at 393 k-points) on 16 vCPUs (AMD EPYC).", "r²SCAN single point with band energies (18 atoms, 36 k-points, bands at 1 k-point): 12 s on 4 vCPUs (AMD EPYC).", "Together these used 17 vCPU-minutes."]}}